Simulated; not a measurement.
{"material": "amorphous Sb₂₂Te₅₉Se₁₉", "nominal_atomic_percent": {"Sb": 22.0, "Se": 19.0, "Te": 59.0}, "how_its_cells_were_made": "A learned potential (a NEP) cooled 6 melts of about 100 atoms (starting temperature 1200 K) at 0.7 K/ps, under 0.3 GPa, and another, PET-MAD, annealed them. VASP, in r²SCAN+rVV10 without spin, then relaxed each glass's atoms and volume at 0 K. The melts were cooled under a load, which was chosen to bring six trial glasses near their measured densities. So fast a quench leaves more disorder than a real glass has, and the composition may really crystallise or unmix.", "cell": "Number 3 of 6. One cell's values scatter about the glass's.", "atoms_in_the_cell": {"Sb": 22, "Se": 19, "Te": 59}, "structure": {"method": "A learned potential's quench, last relaxed in r²SCAN+rVV10 by our DFT code.", "cubic_cell_side_angstrom": 15.075, "positions_angstrom": {"Sb": [[2.49, 8.91, 14.59], [13.55, 14.66, 7.54], [10.76, 14.49, 1.18], [4.48, 1.41, 9.85], [8.27, 3.69, 9.85], [8.46, 11.07, 2.72], [12.81, 5.65, 10.59], [2.93, 4.47, 13.38], [11.05, 12.46, 9.66], [4.36, 13.81, 6.05], [14.68, 11.78, 1.16], [0.11, 6.55, 7.08], [0.77, 14.55, 3.52], [12.36, 9.01, 8.36], [13.29, 8.07, 15.04], [7.22, 1.5, 3.31], [14.56, 10.55, 12.13], [6.51, 1.85, 6.7], [0.27, 10.64, 6.19], [9.34, 1.06, 12.31], [2.15, 13.25, 9.35], [0.57, 2.58, 7.11]], "Se": [[10.2, 1.84, 14.61], [14.07, 12.67, 3.67], [1.38, 13.08, 6.81], [2.0, 13.06, 1.72], [13.94, 11.12, 8.32], [8.45, 12.66, 9.7], [13.18, 14.36, 0.16], [1.48, 11.18, 13.8], [11.46, 10.16, 10.74], [13.59, 8.11, 5.86], [6.95, 14.52, 5.82], [14.01, 1.22, 5.57], [9.45, 13.4, 14.14], [15.01, 1.02, 9.16], [7.04, 1.15, 9.22], [14.26, 7.67, 9.75], [3.96, 1.72, 6.97], [9.59, 8.68, 2.7], [10.58, 2.61, 10.55]], "Te": [[12.51, 10.71, 14.23], [8.77, 8.06, 5.24], [2.82, 10.64, 3.53], [11.06, 12.03, 2.68], [5.06, 7.34, 5.33], [4.11, 0.93, 3.23], [7.25, 7.1, 7.91], [13.52, 4.33, 7.82], [6.2, 11.91, 13.88], [3.32, 1.94, 14.68], [4.17, 8.65, 12.23], [10.25, 1.55, 3.81], [7.56, 14.27, 1.77], [5.18, 11.35, 4.78], [11.08, 11.34, 6.61], [2.33, 9.25, 7.61], [1.01, 3.78, 11.4], [8.68, 10.67, 14.54], [8.81, 6.89, 10.38], [2.01, 2.94, 1.99], [5.42, 0.67, 12.51], [2.48, 7.93, 4.46], [12.08, 6.48, 2.91], [0.61, 4.83, 4.56], [7.34, 3.13, 0.89], [0.31, 7.49, 13.17], [13.26, 4.37, 14.68], [7.54, 10.49, 10.65], [1.24, 14.87, 13.13], [4.76, 10.79, 0.86], [6.18, 6.88, 12.93], [3.06, 5.25, 8.4], [5.16, 4.85, 1.43], [4.68, 13.88, 1.49], [15.03, 9.05, 2.09], [1.28, 5.31, 0.48], [10.61, 4.63, 13.81], [4.25, 4.73, 5.97], [8.46, 10.87, 5.85], [9.89, 3.26, 6.02], [11.11, 7.22, 12.59], [7.93, 7.77, 14.95], [9.87, 5.03, 1.9], [14.24, 2.45, 12.94], [4.89, 4.29, 10.3], [14.55, 13.39, 11.43], [10.79, 0.52, 7.89], [13.16, 4.1, 3.83], [3.64, 13.5, 12.44], [5.97, 9.5, 8.67], [10.74, 14.17, 5.46], [6.33, 7.17, 2.23], [4.94, 13.2, 8.77], [11.46, 13.75, 12.42], [8.39, 5.03, 4.4], [10.79, 5.98, 8.58], [7.29, 3.36, 12.47], [14.45, 1.09, 1.59], [2.12, 10.48, 10.09]]}}, "density": {"method": "The volume that VASP's r²SCAN+rVV10 gave after the learned potential's quench.", "known_error": "It was about 4% under the measured density in 32 chalcogenide glasses and films.", "g_per_cm3": 5.67}, "thermal_conductivity": {"method": "Calculated by the harmonic theory of Allen and Feldman, in r²SCAN+rVV10 without spin, by our plane-wave PAW DFT code. That relaxed the cell's atoms again at its volume, to 0.003 eV/Å, and found its force constants by perturbation theory, at 300 eV and Γ. They were interpolated to 4×4×4 wavevectors. The long-ranged forces of the Born charges are left out in this cell, where the filled and empty levels at that k-point, which may be a defect's, lie within 0.5 eV, and the levels there are smeared by 0.05 eV. A mode's diffusivity sums its couplings to the others by the heat flux, and we gave that sum's delta function a Gaussian's standard deviation of 0.27 meV, which is four spacings of the lower half of the modes. The modes have Bose–Einstein statistics, and the structure is frozen at every temperature. Anharmonicity, the long free paths of sound waves, any electrons' heat and a film's interfaces are left out.", "known_error": "It usually reads low, and it failed its check on changes. For about 35 chalcogenide glasses and films at room temperature, it gave a median of about 0.75 of the measured value, and 0.6 to 1.15 for eight in ten. Most bulk selenides read about 0.7, as did Ge₂Sb₂Te₅, the best-measured film, while one laboratory's films and two Te-rich glasses mostly read high. It followed the changes among bulk Ge–Ga–Se glasses, but among like tellurides it did worse than assuming none. Other temperatures are unchecked, and many such glasses soften or crystallise below 600 K.", "cautions": ["Some of these results are doubtful; see the notes after them."], "at_300_k_w_per_m_k": 0.165, "along_x_y_and_z_at_300_k_w_per_m_k": [0.161, 0.181, 0.154], "by_temperature_w_per_m_k": {"100 K": 0.155, "150 K": 0.161, "200 K": 0.164, "250 K": 0.165, "300 K": 0.165, "400 K": 0.166, "500 K": 0.166, "600 K": 0.166}, "notes_on_the_results": {"cautions": ["In this cell, some interpolated modes away from Γ are imaginary, and are left out."]}}, "run_times": ["r²SCAN+rVV10 relaxation, perturbation theory and Allen–Feldman sums in our DFT code (100 atoms): 3,144 s on 16 vCPUs (AMD EPYC)."]}